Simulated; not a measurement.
{"formula": "Y4CuZn2Al", "space_group": "R-3m", "property": "electric field gradients and quadrupole couplings", "method": {"name": "r²SCAN", "program": "dft", "known_error": "In our tests on 74 crystals, 83 quadrupole couplings of various elements lay typically 10% from the measured ones, and within 25% four times in five, though small ones can be far off."}, "notes": ["The gradients are for atoms at rest. Vzz is the tensor's principal value of largest size. A coupling is the size of eQVzz/h, for the isotope's tabulated quadrupole moment Q (Stone, IAEA, INDC(NDS)-0833, 2021). A site's number counts its element's sites in the structure's order."], "caution": "Some of these results are doubtful; see the notes after them.", "structure": {"cell": {"a": 5.029, "c": 24.578}, "sites": [["Y", "6c", 0, 0, 0.1208], ["Y", "6c", 0, 0, 0.3713], ["Cu", "3a", 0, 0, 0], ["Zn", "6c", 0, 0, 0.2464], ["Al", "3b", 0, 0, 0.5]], "relaxed_in": "r²SCAN", "starting_structure": "a calculated one from the Alexandria database"}, "values": {"sites": {"Y1": {"Vzz_1e21_V_per_m2": -0.79, "asymmetry": 0.0}, "Y2": {"Vzz_1e21_V_per_m2": 0.27, "asymmetry": 0.0}, "Cu": {"Vzz_1e21_V_per_m2": 1.35, "asymmetry": 0.0, "Vzz_axis": "along c (towards a neighbouring Y)", "isotope": "63Cu", "quadrupole_coupling_size_MHz": 7.18, "highest_NQR_line_MHz": 3.59}, "Zn": {"Vzz_1e21_V_per_m2": -0.05, "asymmetry": 0.0, "isotope": "67Zn", "quadrupole_coupling_size_MHz": 0.153, "highest_NQR_line_MHz": 0.046}, "Al": {"Vzz_1e21_V_per_m2": -0.41, "asymmetry": 0.0, "isotope": "27Al", "quadrupole_coupling_size_MHz": 1.46, "highest_NQR_line_MHz": 0.437}}}, "ground_state": {"method": "r²SCAN", "program": "dft", "energy_above_hull_meV_per_atom": 25, "magnetic_order": "none"}, "notes_on_the_results": {"notes": ["By Löwdin's projections, Cu's d orbitals hold 9.70 electrons, and dxy + dx²−y² − (dxz + dyz)/2 − dz² is 0.00, with z along the axis of Vzz. These counts move charge from anions to cations, so they compare only between sites with like neighbours, and to about 0.03 electron. A positive imbalance makes Vzz more positive, but uneven p orbitals, which aren't counted, often outweigh it.", "At Y1, Y2, Zn and Al, a coarser mesh of k-points may change the gradient by up to a quarter, or by 0.04 × 10²¹ V/m² where it is small."]}, "run_times": {"this_property": ["r²SCAN single point with electric field gradients, 2 runs (8 atoms): 9 s (1,323 k-points) and 17 s (2,048 k-points) on 16 vCPUs (AMD EPYC).", "r²SCAN single point (8 atoms, 500 k-points): 16 s on 4 vCPUs (AMD EPYC).", "Together these used 8.0 vCPU-minutes."]}}